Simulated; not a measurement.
{"series": "O₂ molecules in amorphous In–Ga–Zn oxides with In:Ga = 1:3", "what_changes": "Zn's share of the cations, and the rate of cooling where the members' names differ in it", "about": "These values are gathered from the members' own records, and the series may have further members that aren't given here. A pair of members is compared in the methods that have both. The methods disagree on it if two put it in opposite orders, each by more than any stated margin, and it's otherwise too close to tell if one is within that margin. Signs are counted likewise. A percentage is null where the mean size is within the margin. Agreement between methods doesn't show that they're right.", "quantities": [{"quantity": "the mean over sites of the barrier of the lowest hop found at charge 0 (O₂ moves to another place), in eV", "methods_and_checks": ["Plane-wave PAW DFT in our DFT code, in periodic amorphous cells of about 72 metal atoms that a learned potential quenched and r²SCAN relaxed. r²SCAN found the structures, and the hybrids are single points there. DD-PBE0 has 1/ε∞ of exact exchange, and HISS is a double range-separated hybrid. Each site is an O that was chosen beside its cell's widest void. \"HSE06, relaxed\" is no single point, but has each structure converged again in HSE06. At each charge DFT relaxed starting structures about the site. Where a first round of those gave a form of the wanted sort, with an even number of electrons, a learned potential proposed more. The lowest form of that sort was taken, which needn't be the lowest in the cell. Where hops were searched, it then settled, step by step, into any lower minimum that it reaches with its charge kept, either over less than 0.2 eV or, if that minimum is no hop away, by a way no higher than its lowest hop. The film wasn't annealed about it. The two added O stay bonded: as a molecule at 0, a superoxide at −1 and a peroxide at −2. Unlike other even forms, the molecule was relaxed with spin, as a triplet, and has to keep at least 1.4 of its spin of 2 on its own atoms. Two separate added O may lie lower, and so may the charge −4, as two oxide ions. The first starts lay within about 3.5 Å of the chosen O, and were followed wherever they relaxed to. No dispersion correction was added, which would lower a molecule's energy in the film. Its turning and rattling are treated as harmonic vibrations, which is crude in a wide void. A hop moves the defect by over 1.5 Å, or changes which anions are bonded to each other. It keeps its charge all the way, and in r²SCAN has a barrier back of at least 0.15 eV. Ways on which the charge leaves for a band weren't aimed at, and don't count. A hop may only cross the void that it's in, and leaving that can take several times as much, so the lowest doesn't show how mobile it is. It starts beside its cell's widest void, so the barriers to leaving that are probably higher than those between narrower places. Only the triplet's moves to other voids were aimed at, and at most sites only to those in which the molecule has at least 1.6 of its spin. That shuts out narrow voids, and any where it shares its spin with the film's O. A way counts if it keeps 1.4 at every minimum, though it may have less at a saddle. Splitting, or bonding to the film's O as a singlet, may be easier. A hop's barrier is r²SCAN's highest saddle over the start, with no zero-point energy or correction for images. Where it has several, those within 0.1 eV of that one were tested too, and some lower ones, as where its prefactor is large. Its rate adds the waiting time over any of them that lengthens the wait by a quarter or more in some method. An untested one may still be the slowest. A rate is along that one way, and counts no time in any minimum but the start. A hop's end may fall further. A single hop may be undone, so these aren't the activation energies of diffusion. A hop is a site's lowest of its sort in r²SCAN, even where the defect would sooner ionise. A site has no value where none of that sort was converged, and may have none where its search suggests a lower one, so those that have one needn't be typical. Nor has it one in a method in which the hop is shallow, with a filled level at its start or a counted saddle over the conduction edge or within 0.3 eV of it. Of a site's hops that end with the same sort of bonds among anions, only the lowest counts, and none does where a lower way was left unjoined. Two sites that lead to one form and hop count once. The methods share their sites, so they can agree on a difference that is only the sites' scatter. At 14 sites of seven such defects in two compositions, r²SCAN's search was repeated with about twice the starts and paths. Two, of F and Cl in an O's place, found lower starts and hadn't ended. Of the others' 14 lowest barriers, eight stayed within 0.05 eV, and six fell, by 3 to 23%, so a lower hop is often missed. Converged again in cells four times as large, in r²SCAN at the lower cutoff, 13 barriers moved by 0.06 eV (root mean square; 4% of their mean), and one of them by about 20%. Another, which moves 26 atoms, didn't converge there. At the same structures, 94 r²SCAN barriers, none of them O₂'s, differed in VASP by 0.05 eV (root mean square; 4% of their mean), and the oxide ion's by 9%. Against the RPA at the same structures, 131 barriers of F, Cl, N₂ and the oxide ion differed by 8% in r²SCAN, 4% in HSE06, 5% in DD-PBE0 and 14% in HISS (root mean squares, over their mean of 1.3 eV). These defects' prefactors weren't tested, and nor was the harmonic approximation. We know of no measured barrier or rate that is surely this defect's, so these values are unchecked."], "members": [{"member": "In:Ga:Zn = 1:3:2, cooled at 10 K/ps", "note": "Over 6 of 8 sites, with a standard error of about 0.45. Those that have it needn't be typical. At 6 of them, in some method and with electrons at the conduction edge, the defect may sooner change its charge.", "r²SCAN": 1.8, "HSE06": 1.9, "DD-PBE0": 1.92, "HISS": 1.96, "HSE06, relaxed": 1.88}, {"member": "In:Ga:Zn = 1:3:6, cooled at 10 K/ps", "note": "Over 4 of 8 sites, with a standard error of about 0.45. Those that have it needn't be typical. At 4 of them, in some method and with electrons at the conduction edge, the defect may sooner change its charge.", "r²SCAN": 1.72, "HSE06": 1.88, "DD-PBE0": 1.88, "HISS": 1.89, "HSE06, relaxed": 1.84}], "agreement": {"margin": 0.63, "all methods": {"on_each_member's_sign": {"agree": 2, "disagree": 0}, "on_each_pair's_order": {"agree": 0, "disagree": 0, "too_close_to_tell": 1}}, "HSE06 against r²SCAN": {"on_each_member's_sign": {"agree": 2, "disagree": 0}, "on_each_pair's_order": {"agree": 0, "disagree": 0, "too_close_to_tell": 1}, "mean_difference": 0.13, "mean_absolute_difference_as_percent_of_the_mean_size": 7.4, "mean_absolute_difference_in_changes_between_members_as_percent_of_their_mean_size": null}, "DD-PBE0 against r²SCAN": {"on_each_member's_sign": {"agree": 2, "disagree": 0}, "on_each_pair's_order": {"agree": 0, "disagree": 0, "too_close_to_tell": 1}, "mean_difference": 0.14, "mean_absolute_difference_as_percent_of_the_mean_size": 8.0, "mean_absolute_difference_in_changes_between_members_as_percent_of_their_mean_size": null}, "HISS against r²SCAN": {"on_each_member's_sign": {"agree": 2, "disagree": 0}, "on_each_pair's_order": {"agree": 0, "disagree": 0, "too_close_to_tell": 1}, "mean_difference": 0.165, "mean_absolute_difference_as_percent_of_the_mean_size": 9.4, "mean_absolute_difference_in_changes_between_members_as_percent_of_their_mean_size": null}, "HSE06, relaxed against r²SCAN": {"on_each_member's_sign": {"agree": 2, "disagree": 0}, "on_each_pair's_order": {"agree": 0, "disagree": 0, "too_close_to_tell": 1}, "mean_difference": 0.1, "mean_absolute_difference_as_percent_of_the_mean_size": 5.7, "mean_absolute_difference_in_changes_between_members_as_percent_of_their_mean_size": null}}}, {"quantity": "the mean over sites of log10 of the rate per second of the lowest hop found at charge 0 (O₂ moves to another place), at 400 °C", "methods_and_checks": ["Plane-wave PAW DFT in our DFT code, in periodic amorphous cells of about 72 metal atoms that a learned potential quenched and r²SCAN relaxed. r²SCAN found the structures, and the hybrids are single points there. DD-PBE0 has 1/ε∞ of exact exchange, and HISS is a double range-separated hybrid. Each site is an O that was chosen beside its cell's widest void. \"HSE06, relaxed\" is no single point, but has each structure converged again in HSE06. At each charge DFT relaxed starting structures about the site. Where a first round of those gave a form of the wanted sort, with an even number of electrons, a learned potential proposed more. The lowest form of that sort was taken, which needn't be the lowest in the cell. Where hops were searched, it then settled, step by step, into any lower minimum that it reaches with its charge kept, either over less than 0.2 eV or, if that minimum is no hop away, by a way no higher than its lowest hop. The film wasn't annealed about it. The two added O stay bonded: as a molecule at 0, a superoxide at −1 and a peroxide at −2. Unlike other even forms, the molecule was relaxed with spin, as a triplet, and has to keep at least 1.4 of its spin of 2 on its own atoms. Two separate added O may lie lower, and so may the charge −4, as two oxide ions. The first starts lay within about 3.5 Å of the chosen O, and were followed wherever they relaxed to. No dispersion correction was added, which would lower a molecule's energy in the film. Its turning and rattling are treated as harmonic vibrations, which is crude in a wide void. A hop moves the defect by over 1.5 Å, or changes which anions are bonded to each other. It keeps its charge all the way, and in r²SCAN has a barrier back of at least 0.15 eV. Ways on which the charge leaves for a band weren't aimed at, and don't count. A hop may only cross the void that it's in, and leaving that can take several times as much, so the lowest doesn't show how mobile it is. It starts beside its cell's widest void, so the barriers to leaving that are probably higher than those between narrower places. Only the triplet's moves to other voids were aimed at, and at most sites only to those in which the molecule has at least 1.6 of its spin. That shuts out narrow voids, and any where it shares its spin with the film's O. A way counts if it keeps 1.4 at every minimum, though it may have less at a saddle. Splitting, or bonding to the film's O as a singlet, may be easier. A hop's barrier is r²SCAN's highest saddle over the start, with no zero-point energy or correction for images. Where it has several, those within 0.1 eV of that one were tested too, and some lower ones, as where its prefactor is large. Its rate adds the waiting time over any of them that lengthens the wait by a quarter or more in some method. An untested one may still be the slowest. A rate is along that one way, and counts no time in any minimum but the start. A hop's end may fall further. A single hop may be undone, so these aren't the activation energies of diffusion. A hop is a site's lowest of its sort in r²SCAN, even where the defect would sooner ionise. A site has no value where none of that sort was converged, and may have none where its search suggests a lower one, so those that have one needn't be typical. Nor has it one in a method in which the hop is shallow, with a filled level at its start or a counted saddle over the conduction edge or within 0.3 eV of it. Of a site's hops that end with the same sort of bonds among anions, only the lowest counts, and none does where a lower way was left unjoined. Rates are from harmonic transition-state theory with quantum modes and no thermal expansion, times Skodje and Truhlar's tunnelling factor for a parabolic barrier. A prefactor is one saddle's rate divided by exp(−barrier/kT), so it includes the zero-point energy, which the barrier leaves out. Every method's rate has r²SCAN's prefactor, in which any other mode within 15 cm⁻¹ of zero counts as 15. Two sites that lead to one form and hop count once. The methods share their sites, so they can agree on a difference that is only the sites' scatter. At 14 sites of seven such defects in two compositions, r²SCAN's search was repeated with about twice the starts and paths. Two, of F and Cl in an O's place, found lower starts and hadn't ended. Of the others' 14 lowest barriers, eight stayed within 0.05 eV, and six fell, by 3 to 23%, so a lower hop is often missed. Converged again in cells four times as large, in r²SCAN at the lower cutoff, 13 barriers moved by 0.06 eV (root mean square; 4% of their mean), and one of them by about 20%. Another, which moves 26 atoms, didn't converge there. At the same structures, 94 r²SCAN barriers, none of them O₂'s, differed in VASP by 0.05 eV (root mean square; 4% of their mean), and the oxide ion's by 9%. Against the RPA at the same structures, 131 barriers of F, Cl, N₂ and the oxide ion differed by 8% in r²SCAN, 4% in HSE06, 5% in DD-PBE0 and 14% in HISS (root mean squares, over their mean of 1.3 eV). These defects' prefactors weren't tested, and nor was the harmonic approximation. We know of no measured barrier or rate that is surely this defect's, so these values are unchecked."], "members": [{"member": "In:Ga:Zn = 1:3:2, cooled at 10 K/ps", "note": "Over 6 of 8 sites, with a standard error of about 3.40. Those that have it needn't be typical. At 6 of them, in some method and with electrons at the conduction edge, the defect may sooner change its charge.", "r²SCAN": -1.4, "HSE06": -2.2, "DD-PBE0": -2.3, "HISS": -2.6, "HSE06, relaxed": -2.0}, {"member": "In:Ga:Zn = 1:3:6, cooled at 10 K/ps", "note": "Over 4 of 8 sites, with a standard error of about 3.57. Those that have it needn't be typical. At 4 of them, in some method and with electrons at the conduction edge, the defect may sooner change its charge.", "r²SCAN": -1.9, "HSE06": -3.0, "DD-PBE0": -3.0, "HISS": -3.1, "HSE06, relaxed": -2.7}], "agreement": {"margin": 5.05, "all methods": {"on_each_member's_sign": {"agree": 0, "disagree": 0, "too_close_to_tell": 2}, "on_each_pair's_order": {"agree": 0, "disagree": 0, "too_close_to_tell": 1}}, "HSE06 against r²SCAN": {"on_each_member's_sign": {"agree": 0, "disagree": 0, "too_close_to_tell": 2}, "on_each_pair's_order": {"agree": 0, "disagree": 0, "too_close_to_tell": 1}, "mean_difference": -0.95, "mean_absolute_difference_as_percent_of_the_mean_size": null, "mean_absolute_difference_in_changes_between_members_as_percent_of_their_mean_size": null}, "DD-PBE0 against r²SCAN": {"on_each_member's_sign": {"agree": 0, "disagree": 0, "too_close_to_tell": 2}, "on_each_pair's_order": {"agree": 0, "disagree": 0, "too_close_to_tell": 1}, "mean_difference": -1.0, "mean_absolute_difference_as_percent_of_the_mean_size": null, "mean_absolute_difference_in_changes_between_members_as_percent_of_their_mean_size": null}, "HISS against r²SCAN": {"on_each_member's_sign": {"agree": 0, "disagree": 0, "too_close_to_tell": 2}, "on_each_pair's_order": {"agree": 0, "disagree": 0, "too_close_to_tell": 1}, "mean_difference": -1.2, "mean_absolute_difference_as_percent_of_the_mean_size": null, "mean_absolute_difference_in_changes_between_members_as_percent_of_their_mean_size": null}, "HSE06, relaxed against r²SCAN": {"on_each_member's_sign": {"agree": 0, "disagree": 0, "too_close_to_tell": 2}, "on_each_pair's_order": {"agree": 0, "disagree": 0, "too_close_to_tell": 1}, "mean_difference": -0.7, "mean_absolute_difference_as_percent_of_the_mean_size": null, "mean_absolute_difference_in_changes_between_members_as_percent_of_their_mean_size": null}}}, {"quantity": "the mean over sites of the level (0/−2) from the conduction edge, in eV", "methods_and_checks": ["Plane-wave PAW DFT in our DFT code, in periodic amorphous cells of about 72 metal atoms that a learned potential quenched and r²SCAN relaxed. r²SCAN found the structures, and the hybrids are single points there. DD-PBE0 has 1/ε∞ of exact exchange, and HISS is a double range-separated hybrid. Each site is an O that was chosen beside its cell's widest void. \"HSE06, relaxed\" is no single point, but has each structure converged again in HSE06. At each charge DFT relaxed starting structures about the site. Where a first round of those gave a form of the wanted sort, with an even number of electrons, a learned potential proposed more. The lowest form of that sort was taken, which needn't be the lowest in the cell. Where hops were searched, it then settled, step by step, into any lower minimum that it reaches with its charge kept, either over less than 0.2 eV or, if that minimum is no hop away, by a way no higher than its lowest hop. The film wasn't annealed about it. The two added O stay bonded: as a molecule at 0, a superoxide at −1 and a peroxide at −2. Unlike other even forms, the molecule was relaxed with spin, as a triplet, and has to keep at least 1.4 of its spin of 2 on its own atoms. Two separate added O may lie lower, and so may the charge −4, as two oxide ions. The first starts lay within about 3.5 Å of the chosen O, and were followed wherever they relaxed to. No dispersion correction was added, which would lower a molecule's energy in the film. Its turning and rattling are treated as harmonic vibrations, which is crude in a wide void. A formation energy has the Fermi level at the same method's conduction edge, counts O from ½O₂ at rest, and has Kumagai and Oba's correction for a charge's images. A level (q/q′) is the Fermi level at which those charges' lowest forms tie. Unless they say otherwise, levels are counted from the same method's conduction edge in the perfect cell, with its atoms at rest, so a positive one is in the band. The valence edge is that cell's highest filled level, and a level under it means that the holes would rather be in the band. Two charges' forms may lie at different places, and what is calculated from both then includes the energy of that move. A site that has no such form, as one that traps nothing, has no value. Two sites that lead to one form count once. The methods share their sites, so they can agree on a difference that is only the sites' scatter. At 30 sites of ten such defects in three compositions, r²SCAN's search was repeated with up to twice the starts and other random shakes. Of their 55 forms, 51 kept their energy within 0.05 eV. The other four differed by 0.3 to 0.5 eV (20 to 35% of r²SCAN's mean gap), two each way, so a search can miss a lower form. In cells four times as large, relaxed again in r²SCAN at the lower cutoff and with no new search, 55 formation energies moved by 0.13 eV, and 39 levels by 0.12 (root mean squares; both about 9% of that gap). Those of charged added O, of two holes and of two trapped electrons moved by up to 0.5. At the same structures, 16 r²SCAN levels differed in VASP by 0.04 eV, and 47 formation energies by 0.08 (root mean squares; 3 and 6% of that gap). From each method's conduction edge, 27 two-electron levels of added O, and of N, F or Cl in an O's place, lay on average 0.60 eV higher in r²SCAN than in the RPA with G₀W₀'s edge, and 0.42 higher in HSE06 (20 and 14% of G₀W₀'s gap). DD-PBE0's and HISS's differed from the RPA's by 2 and 4% of it (root mean squares). No energy or level of this defect in an amorphous film was compared with a measurement, so those and their trends with composition are unchecked. We found no sound measured energy of a peroxide of In, Ga or Zn. In crystals, the enthalpies of making Li₂O₂, SrO₂ and BaO₂ from their metals' oxides and O₂ were compared with measured ones, at 298 K and with r²SCAN's harmonic modes. HSE06's were too high by 0.29 eV for each added O (a root mean square; 49% of their size), which misses our bar of 0.2 eV, DD-PBE0's by 49%, HISS's by 41% and r²SCAN's by 27%. HSE06's changes between metals were off by 17% of the measured changes, within our bar of 50%. HSE06's gap of amorphous InGaZnO₄ is 21% under measured ones, and DD-PBE0's and HISS's are 8 to 9% over."], "members": [{"member": "In:Ga:Zn = 1:3:2, cooled at 10 K/ps", "note": "Over 8 of 8 sites, with a standard error of about 0.09. Hops were searched at 8 sites, which lets a form settle lower.", "r²SCAN": -0.49, "HSE06": -0.72, "DD-PBE0": -1.2, "HISS": -1.16, "HSE06, relaxed": -0.75}, {"member": "In:Ga:Zn = 1:3:6, cooled at 10 K/ps", "note": "Over 8 of 8 sites, with a standard error of about 0.11. Hops were searched at 8 sites, which lets a form settle lower.", "r²SCAN": -0.5, "HSE06": -0.73, "DD-PBE0": -1.18, "HISS": -1.16, "HSE06, relaxed": -0.75}], "agreement": {"margin": 0.15, "all methods": {"on_each_member's_sign": {"agree": 2, "disagree": 0}, "on_each_pair's_order": {"agree": 0, "disagree": 0, "too_close_to_tell": 1}}, "HSE06 against r²SCAN": {"on_each_member's_sign": {"agree": 2, "disagree": 0}, "on_each_pair's_order": {"agree": 0, "disagree": 0, "too_close_to_tell": 1}, "mean_difference": -0.23, "mean_absolute_difference_as_percent_of_the_mean_size": 46.5, "mean_absolute_difference_in_changes_between_members_as_percent_of_their_mean_size": null}, "DD-PBE0 against r²SCAN": {"on_each_member's_sign": {"agree": 2, "disagree": 0}, "on_each_pair's_order": {"agree": 0, "disagree": 0, "too_close_to_tell": 1}, "mean_difference": -0.695, "mean_absolute_difference_as_percent_of_the_mean_size": 140.4, "mean_absolute_difference_in_changes_between_members_as_percent_of_their_mean_size": null}, "HISS against r²SCAN": {"on_each_member's_sign": {"agree": 2, "disagree": 0}, "on_each_pair's_order": {"agree": 0, "disagree": 0, "too_close_to_tell": 1}, "mean_difference": -0.665, "mean_absolute_difference_as_percent_of_the_mean_size": 134.3, "mean_absolute_difference_in_changes_between_members_as_percent_of_their_mean_size": null}, "HSE06, relaxed against r²SCAN": {"on_each_member's_sign": {"agree": 2, "disagree": 0}, "on_each_pair's_order": {"agree": 0, "disagree": 0, "too_close_to_tell": 1}, "mean_difference": -0.255, "mean_absolute_difference_as_percent_of_the_mean_size": 51.5, "mean_absolute_difference_in_changes_between_members_as_percent_of_their_mean_size": null}}}, {"quantity": "the mean over sites of the level (0/−1) from the conduction edge, in eV", "methods_and_checks": ["Plane-wave PAW DFT in our DFT code, in periodic amorphous cells of about 72 metal atoms that a learned potential quenched and r²SCAN relaxed. r²SCAN found the structures, and the hybrids are single points there. DD-PBE0 has 1/ε∞ of exact exchange, and HISS is a double range-separated hybrid. Each site is an O that was chosen beside its cell's widest void. \"HSE06, relaxed\" is no single point, but has each structure converged again in HSE06. At each charge DFT relaxed starting structures about the site. Where a first round of those gave a form of the wanted sort, with an even number of electrons, a learned potential proposed more. The lowest form of that sort was taken, which needn't be the lowest in the cell. Where hops were searched, it then settled, step by step, into any lower minimum that it reaches with its charge kept, either over less than 0.2 eV or, if that minimum is no hop away, by a way no higher than its lowest hop. The film wasn't annealed about it. The two added O stay bonded: as a molecule at 0, a superoxide at −1 and a peroxide at −2. Unlike other even forms, the molecule was relaxed with spin, as a triplet, and has to keep at least 1.4 of its spin of 2 on its own atoms. Two separate added O may lie lower, and so may the charge −4, as two oxide ions. The first starts lay within about 3.5 Å of the chosen O, and were followed wherever they relaxed to. No dispersion correction was added, which would lower a molecule's energy in the film. Its turning and rattling are treated as harmonic vibrations, which is crude in a wide void. A formation energy has the Fermi level at the same method's conduction edge, counts O from ½O₂ at rest, and has Kumagai and Oba's correction for a charge's images. A level (q/q′) is the Fermi level at which those charges' lowest forms tie. Unless they say otherwise, levels are counted from the same method's conduction edge in the perfect cell, with its atoms at rest, so a positive one is in the band. The valence edge is that cell's highest filled level, and a level under it means that the holes would rather be in the band. Two charges' forms may lie at different places, and what is calculated from both then includes the energy of that move. A site that has no such form, as one that traps nothing, has no value. Two sites that lead to one form count once. The methods share their sites, so they can agree on a difference that is only the sites' scatter. At 30 sites of ten such defects in three compositions, r²SCAN's search was repeated with up to twice the starts and other random shakes. Of their 55 forms, 51 kept their energy within 0.05 eV. The other four differed by 0.3 to 0.5 eV (20 to 35% of r²SCAN's mean gap), two each way, so a search can miss a lower form. In cells four times as large, relaxed again in r²SCAN at the lower cutoff and with no new search, 55 formation energies moved by 0.13 eV, and 39 levels by 0.12 (root mean squares; both about 9% of that gap). Those of charged added O, of two holes and of two trapped electrons moved by up to 0.5. At the same structures, 16 r²SCAN levels differed in VASP by 0.04 eV, and 47 formation energies by 0.08 (root mean squares; 3 and 6% of that gap). From each method's conduction edge, 27 two-electron levels of added O, and of N, F or Cl in an O's place, lay on average 0.60 eV higher in r²SCAN than in the RPA with G₀W₀'s edge, and 0.42 higher in HSE06 (20 and 14% of G₀W₀'s gap). DD-PBE0's and HISS's differed from the RPA's by 2 and 4% of it (root mean squares). No energy or level of this defect in an amorphous film was compared with a measurement, so those and their trends with composition are unchecked. We found no sound measured energy of a peroxide of In, Ga or Zn. In crystals, the enthalpies of making Li₂O₂, SrO₂ and BaO₂ from their metals' oxides and O₂ were compared with measured ones, at 298 K and with r²SCAN's harmonic modes. HSE06's were too high by 0.29 eV for each added O (a root mean square; 49% of their size), which misses our bar of 0.2 eV, DD-PBE0's by 49%, HISS's by 41% and r²SCAN's by 27%. HSE06's changes between metals were off by 17% of the measured changes, within our bar of 50%. HSE06's gap of amorphous InGaZnO₄ is 21% under measured ones, and DD-PBE0's and HISS's are 8 to 9% over."], "members": [{"member": "In:Ga:Zn = 1:3:2, cooled at 10 K/ps", "note": "Over 8 of 8 sites, with a standard error of about 0.14. Hops were searched at 8 sites, which lets a form settle lower.", "r²SCAN": -0.58, "HSE06": -0.85, "DD-PBE0": -1.34, "HISS": -1.33, "HSE06, relaxed": -0.88}, {"member": "In:Ga:Zn = 1:3:6, cooled at 10 K/ps", "note": "Over 8 of 8 sites, with a standard error of about 0.11. Hops were searched at 8 sites, which lets a form settle lower.", "r²SCAN": -0.5, "HSE06": -0.76, "DD-PBE0": -1.21, "HISS": -1.17, "HSE06, relaxed": -0.78}], "agreement": {"margin": 0.19, "all methods": {"on_each_member's_sign": {"agree": 2, "disagree": 0}, "on_each_pair's_order": {"agree": 0, "disagree": 0, "too_close_to_tell": 1}}, "HSE06 against r²SCAN": {"on_each_member's_sign": {"agree": 2, "disagree": 0}, "on_each_pair's_order": {"agree": 0, "disagree": 0, "too_close_to_tell": 1}, "mean_difference": -0.265, "mean_absolute_difference_as_percent_of_the_mean_size": 49.1, "mean_absolute_difference_in_changes_between_members_as_percent_of_their_mean_size": null}, "DD-PBE0 against r²SCAN": {"on_each_member's_sign": {"agree": 2, "disagree": 0}, "on_each_pair's_order": {"agree": 0, "disagree": 0, "too_close_to_tell": 1}, "mean_difference": -0.735, "mean_absolute_difference_as_percent_of_the_mean_size": 136.1, "mean_absolute_difference_in_changes_between_members_as_percent_of_their_mean_size": null}, "HISS against r²SCAN": {"on_each_member's_sign": {"agree": 2, "disagree": 0}, "on_each_pair's_order": {"agree": 0, "disagree": 0, "too_close_to_tell": 1}, "mean_difference": -0.71, "mean_absolute_difference_as_percent_of_the_mean_size": 131.5, "mean_absolute_difference_in_changes_between_members_as_percent_of_their_mean_size": null}, "HSE06, relaxed against r²SCAN": {"on_each_member's_sign": {"agree": 2, "disagree": 0}, "on_each_pair's_order": {"agree": 0, "disagree": 0, "too_close_to_tell": 1}, "mean_difference": -0.29, "mean_absolute_difference_as_percent_of_the_mean_size": 53.7, "mean_absolute_difference_in_changes_between_members_as_percent_of_their_mean_size": null}}}, {"quantity": "the mean over sites of the level (−1/−2) from the conduction edge, in eV", "methods_and_checks": ["Plane-wave PAW DFT in our DFT code, in periodic amorphous cells of about 72 metal atoms that a learned potential quenched and r²SCAN relaxed. r²SCAN found the structures, and the hybrids are single points there. DD-PBE0 has 1/ε∞ of exact exchange, and HISS is a double range-separated hybrid. Each site is an O that was chosen beside its cell's widest void. \"HSE06, relaxed\" is no single point, but has each structure converged again in HSE06. At each charge DFT relaxed starting structures about the site. Where a first round of those gave a form of the wanted sort, with an even number of electrons, a learned potential proposed more. The lowest form of that sort was taken, which needn't be the lowest in the cell. Where hops were searched, it then settled, step by step, into any lower minimum that it reaches with its charge kept, either over less than 0.2 eV or, if that minimum is no hop away, by a way no higher than its lowest hop. The film wasn't annealed about it. The two added O stay bonded: as a molecule at 0, a superoxide at −1 and a peroxide at −2. Unlike other even forms, the molecule was relaxed with spin, as a triplet, and has to keep at least 1.4 of its spin of 2 on its own atoms. Two separate added O may lie lower, and so may the charge −4, as two oxide ions. The first starts lay within about 3.5 Å of the chosen O, and were followed wherever they relaxed to. No dispersion correction was added, which would lower a molecule's energy in the film. Its turning and rattling are treated as harmonic vibrations, which is crude in a wide void. A formation energy has the Fermi level at the same method's conduction edge, counts O from ½O₂ at rest, and has Kumagai and Oba's correction for a charge's images. A level (q/q′) is the Fermi level at which those charges' lowest forms tie. Unless they say otherwise, levels are counted from the same method's conduction edge in the perfect cell, with its atoms at rest, so a positive one is in the band. The valence edge is that cell's highest filled level, and a level under it means that the holes would rather be in the band. Two charges' forms may lie at different places, and what is calculated from both then includes the energy of that move. A site that has no such form, as one that traps nothing, has no value. Two sites that lead to one form count once. The methods share their sites, so they can agree on a difference that is only the sites' scatter. At 30 sites of ten such defects in three compositions, r²SCAN's search was repeated with up to twice the starts and other random shakes. Of their 55 forms, 51 kept their energy within 0.05 eV. The other four differed by 0.3 to 0.5 eV (20 to 35% of r²SCAN's mean gap), two each way, so a search can miss a lower form. In cells four times as large, relaxed again in r²SCAN at the lower cutoff and with no new search, 55 formation energies moved by 0.13 eV, and 39 levels by 0.12 (root mean squares; both about 9% of that gap). Those of charged added O, of two holes and of two trapped electrons moved by up to 0.5. At the same structures, 16 r²SCAN levels differed in VASP by 0.04 eV, and 47 formation energies by 0.08 (root mean squares; 3 and 6% of that gap). From each method's conduction edge, 27 two-electron levels of added O, and of N, F or Cl in an O's place, lay on average 0.60 eV higher in r²SCAN than in the RPA with G₀W₀'s edge, and 0.42 higher in HSE06 (20 and 14% of G₀W₀'s gap). DD-PBE0's and HISS's differed from the RPA's by 2 and 4% of it (root mean squares). No energy or level of this defect in an amorphous film was compared with a measurement, so those and their trends with composition are unchecked. We found no sound measured energy of a peroxide of In, Ga or Zn. In crystals, the enthalpies of making Li₂O₂, SrO₂ and BaO₂ from their metals' oxides and O₂ were compared with measured ones, at 298 K and with r²SCAN's harmonic modes. HSE06's were too high by 0.29 eV for each added O (a root mean square; 49% of their size), which misses our bar of 0.2 eV, DD-PBE0's by 49%, HISS's by 41% and r²SCAN's by 27%. HSE06's changes between metals were off by 17% of the measured changes, within our bar of 50%. HSE06's gap of amorphous InGaZnO₄ is 21% under measured ones, and DD-PBE0's and HISS's are 8 to 9% over."], "members": [{"member": "In:Ga:Zn = 1:3:2, cooled at 10 K/ps", "note": "Over 8 of 8 sites, with a standard error of about 0.08. Hops were searched at 8 sites, which lets a form settle lower.", "r²SCAN": -0.41, "HSE06": -0.58, "DD-PBE0": -1.05, "HISS": -0.98, "HSE06, relaxed": -0.61}, {"member": "In:Ga:Zn = 1:3:6, cooled at 10 K/ps", "note": "Over 8 of 8 sites, with a standard error of about 0.14. Hops were searched at 8 sites, which lets a form settle lower.", "r²SCAN": -0.49, "HSE06": -0.71, "DD-PBE0": -1.16, "HISS": -1.14, "HSE06, relaxed": -0.72}], "agreement": {"margin": 0.19, "all methods": {"on_each_member's_sign": {"agree": 2, "disagree": 0}, "on_each_pair's_order": {"agree": 0, "disagree": 0, "too_close_to_tell": 1}}, "HSE06 against r²SCAN": {"on_each_member's_sign": {"agree": 2, "disagree": 0}, "on_each_pair's_order": {"agree": 0, "disagree": 0, "too_close_to_tell": 1}, "mean_difference": -0.195, "mean_absolute_difference_as_percent_of_the_mean_size": 43.3, "mean_absolute_difference_in_changes_between_members_as_percent_of_their_mean_size": null}, "DD-PBE0 against r²SCAN": {"on_each_member's_sign": {"agree": 2, "disagree": 0}, "on_each_pair's_order": {"agree": 0, "disagree": 0, "too_close_to_tell": 1}, "mean_difference": -0.655, "mean_absolute_difference_as_percent_of_the_mean_size": 145.6, "mean_absolute_difference_in_changes_between_members_as_percent_of_their_mean_size": null}, "HISS against r²SCAN": {"on_each_member's_sign": {"agree": 2, "disagree": 0}, "on_each_pair's_order": {"agree": 0, "disagree": 0, "too_close_to_tell": 1}, "mean_difference": -0.61, "mean_absolute_difference_as_percent_of_the_mean_size": 135.6, "mean_absolute_difference_in_changes_between_members_as_percent_of_their_mean_size": null}, "HSE06, relaxed against r²SCAN": {"on_each_member's_sign": {"agree": 2, "disagree": 0}, "on_each_pair's_order": {"agree": 0, "disagree": 0, "too_close_to_tell": 1}, "mean_difference": -0.215, "mean_absolute_difference_as_percent_of_the_mean_size": 47.8, "mean_absolute_difference_in_changes_between_members_as_percent_of_their_mean_size": null}}}, {"quantity": "the mean over sites of the correlation energy U, which is the second electron's level less the first's, in eV", "methods_and_checks": ["Plane-wave PAW DFT in our DFT code, in periodic amorphous cells of about 72 metal atoms that a learned potential quenched and r²SCAN relaxed. r²SCAN found the structures, and the hybrids are single points there. DD-PBE0 has 1/ε∞ of exact exchange, and HISS is a double range-separated hybrid. Each site is an O that was chosen beside its cell's widest void. \"HSE06, relaxed\" is no single point, but has each structure converged again in HSE06. At each charge DFT relaxed starting structures about the site. Where a first round of those gave a form of the wanted sort, with an even number of electrons, a learned potential proposed more. The lowest form of that sort was taken, which needn't be the lowest in the cell. Where hops were searched, it then settled, step by step, into any lower minimum that it reaches with its charge kept, either over less than 0.2 eV or, if that minimum is no hop away, by a way no higher than its lowest hop. The film wasn't annealed about it. The two added O stay bonded: as a molecule at 0, a superoxide at −1 and a peroxide at −2. Unlike other even forms, the molecule was relaxed with spin, as a triplet, and has to keep at least 1.4 of its spin of 2 on its own atoms. Two separate added O may lie lower, and so may the charge −4, as two oxide ions. The first starts lay within about 3.5 Å of the chosen O, and were followed wherever they relaxed to. No dispersion correction was added, which would lower a molecule's energy in the film. Its turning and rattling are treated as harmonic vibrations, which is crude in a wide void. A formation energy has the Fermi level at the same method's conduction edge, counts O from ½O₂ at rest, and has Kumagai and Oba's correction for a charge's images. A level (q/q′) is the Fermi level at which those charges' lowest forms tie. Unless they say otherwise, levels are counted from the same method's conduction edge in the perfect cell, with its atoms at rest, so a positive one is in the band. The valence edge is that cell's highest filled level, and a level under it means that the holes would rather be in the band. Two charges' forms may lie at different places, and what is calculated from both then includes the energy of that move. A site that has no such form, as one that traps nothing, has no value. Two sites that lead to one form count once. The methods share their sites, so they can agree on a difference that is only the sites' scatter. At 30 sites of ten such defects in three compositions, r²SCAN's search was repeated with up to twice the starts and other random shakes. Of their 55 forms, 51 kept their energy within 0.05 eV. The other four differed by 0.3 to 0.5 eV (20 to 35% of r²SCAN's mean gap), two each way, so a search can miss a lower form. In cells four times as large, relaxed again in r²SCAN at the lower cutoff and with no new search, 55 formation energies moved by 0.13 eV, and 39 levels by 0.12 (root mean squares; both about 9% of that gap). Those of charged added O, of two holes and of two trapped electrons moved by up to 0.5. At the same structures, 16 r²SCAN levels differed in VASP by 0.04 eV, and 47 formation energies by 0.08 (root mean squares; 3 and 6% of that gap). From each method's conduction edge, 27 two-electron levels of added O, and of N, F or Cl in an O's place, lay on average 0.60 eV higher in r²SCAN than in the RPA with G₀W₀'s edge, and 0.42 higher in HSE06 (20 and 14% of G₀W₀'s gap). DD-PBE0's and HISS's differed from the RPA's by 2 and 4% of it (root mean squares). No energy or level of this defect in an amorphous film was compared with a measurement, so those and their trends with composition are unchecked. We found no sound measured energy of a peroxide of In, Ga or Zn. In crystals, the enthalpies of making Li₂O₂, SrO₂ and BaO₂ from their metals' oxides and O₂ were compared with measured ones, at 298 K and with r²SCAN's harmonic modes. HSE06's were too high by 0.29 eV for each added O (a root mean square; 49% of their size), which misses our bar of 0.2 eV, DD-PBE0's by 49%, HISS's by 41% and r²SCAN's by 27%. HSE06's changes between metals were off by 17% of the measured changes, within our bar of 50%. HSE06's gap of amorphous InGaZnO₄ is 21% under measured ones, and DD-PBE0's and HISS's are 8 to 9% over."], "members": [{"member": "In:Ga:Zn = 1:3:2, cooled at 10 K/ps", "note": "Over 8 of 8 sites, with a standard error of about 0.13. Hops were searched at 8 sites, which lets a form settle lower.", "r²SCAN": 0.17, "HSE06": 0.27, "DD-PBE0": 0.29, "HISS": 0.35, "HSE06, relaxed": 0.27}, {"member": "In:Ga:Zn = 1:3:6, cooled at 10 K/ps", "note": "Over 8 of 8 sites, with a standard error of about 0.14. Hops were searched at 8 sites, which lets a form settle lower.", "r²SCAN": 0.01, "HSE06": 0.05, "DD-PBE0": 0.05, "HISS": 0.04, "HSE06, relaxed": 0.05}], "agreement": {"margin": 0.2, "all methods": {"on_each_member's_sign": {"agree": 0, "disagree": 0, "too_close_to_tell": 2}, "on_each_pair's_order": {"agree": 0, "disagree": 0, "too_close_to_tell": 1}}, "HSE06 against r²SCAN": {"on_each_member's_sign": {"agree": 0, "disagree": 0, "too_close_to_tell": 2}, "on_each_pair's_order": {"agree": 0, "disagree": 0, "too_close_to_tell": 1}, "mean_difference": 0.07, "mean_absolute_difference_as_percent_of_the_mean_size": null, "mean_absolute_difference_in_changes_between_members_as_percent_of_their_mean_size": null}, "DD-PBE0 against r²SCAN": {"on_each_member's_sign": {"agree": 0, "disagree": 0, "too_close_to_tell": 2}, "on_each_pair's_order": {"agree": 0, "disagree": 0, "too_close_to_tell": 1}, "mean_difference": 0.08, "mean_absolute_difference_as_percent_of_the_mean_size": null, "mean_absolute_difference_in_changes_between_members_as_percent_of_their_mean_size": null}, "HISS against r²SCAN": {"on_each_member's_sign": {"agree": 0, "disagree": 0, "too_close_to_tell": 2}, "on_each_pair's_order": {"agree": 0, "disagree": 0, "too_close_to_tell": 1}, "mean_difference": 0.105, "mean_absolute_difference_as_percent_of_the_mean_size": null, "mean_absolute_difference_in_changes_between_members_as_percent_of_their_mean_size": null}, "HSE06, relaxed against r²SCAN": {"on_each_member's_sign": {"agree": 0, "disagree": 0, "too_close_to_tell": 2}, "on_each_pair's_order": {"agree": 0, "disagree": 0, "too_close_to_tell": 1}, "mean_difference": 0.07, "mean_absolute_difference_as_percent_of_the_mean_size": null, "mean_absolute_difference_in_changes_between_members_as_percent_of_their_mean_size": null}}}, {"quantity": "the mean over sites of the formation energy at charge 0, in eV", "methods_and_checks": ["Plane-wave PAW DFT in our DFT code, in periodic amorphous cells of about 72 metal atoms that a learned potential quenched and r²SCAN relaxed. r²SCAN found the structures, and the hybrids are single points there. DD-PBE0 has 1/ε∞ of exact exchange, and HISS is a double range-separated hybrid. Each site is an O that was chosen beside its cell's widest void. \"HSE06, relaxed\" is no single point, but has each structure converged again in HSE06. At each charge DFT relaxed starting structures about the site. Where a first round of those gave a form of the wanted sort, with an even number of electrons, a learned potential proposed more. The lowest form of that sort was taken, which needn't be the lowest in the cell. Where hops were searched, it then settled, step by step, into any lower minimum that it reaches with its charge kept, either over less than 0.2 eV or, if that minimum is no hop away, by a way no higher than its lowest hop. The film wasn't annealed about it. The two added O stay bonded: as a molecule at 0, a superoxide at −1 and a peroxide at −2. Unlike other even forms, the molecule was relaxed with spin, as a triplet, and has to keep at least 1.4 of its spin of 2 on its own atoms. Two separate added O may lie lower, and so may the charge −4, as two oxide ions. The first starts lay within about 3.5 Å of the chosen O, and were followed wherever they relaxed to. No dispersion correction was added, which would lower a molecule's energy in the film. Its turning and rattling are treated as harmonic vibrations, which is crude in a wide void. A formation energy has the Fermi level at the same method's conduction edge, counts O from ½O₂ at rest, and has Kumagai and Oba's correction for a charge's images. A level (q/q′) is the Fermi level at which those charges' lowest forms tie. Unless they say otherwise, levels are counted from the same method's conduction edge in the perfect cell, with its atoms at rest, so a positive one is in the band. The valence edge is that cell's highest filled level, and a level under it means that the holes would rather be in the band. Two charges' forms may lie at different places, and what is calculated from both then includes the energy of that move. A site that has no such form, as one that traps nothing, has no value. Two sites that lead to one form count once. The methods share their sites, so they can agree on a difference that is only the sites' scatter. At 30 sites of ten such defects in three compositions, r²SCAN's search was repeated with up to twice the starts and other random shakes. Of their 55 forms, 51 kept their energy within 0.05 eV. The other four differed by 0.3 to 0.5 eV (20 to 35% of r²SCAN's mean gap), two each way, so a search can miss a lower form. In cells four times as large, relaxed again in r²SCAN at the lower cutoff and with no new search, 55 formation energies moved by 0.13 eV, and 39 levels by 0.12 (root mean squares; both about 9% of that gap). Those of charged added O, of two holes and of two trapped electrons moved by up to 0.5. At the same structures, 16 r²SCAN levels differed in VASP by 0.04 eV, and 47 formation energies by 0.08 (root mean squares; 3 and 6% of that gap). From each method's conduction edge, 27 two-electron levels of added O, and of N, F or Cl in an O's place, lay on average 0.60 eV higher in r²SCAN than in the RPA with G₀W₀'s edge, and 0.42 higher in HSE06 (20 and 14% of G₀W₀'s gap). DD-PBE0's and HISS's differed from the RPA's by 2 and 4% of it (root mean squares). No energy or level of this defect in an amorphous film was compared with a measurement, so those and their trends with composition are unchecked. We found no sound measured energy of a peroxide of In, Ga or Zn. In crystals, the enthalpies of making Li₂O₂, SrO₂ and BaO₂ from their metals' oxides and O₂ were compared with measured ones, at 298 K and with r²SCAN's harmonic modes. HSE06's were too high by 0.29 eV for each added O (a root mean square; 49% of their size), which misses our bar of 0.2 eV, DD-PBE0's by 49%, HISS's by 41% and r²SCAN's by 27%. HSE06's changes between metals were off by 17% of the measured changes, within our bar of 50%. HSE06's gap of amorphous InGaZnO₄ is 21% under measured ones, and DD-PBE0's and HISS's are 8 to 9% over."], "members": [{"member": "In:Ga:Zn = 1:3:2, cooled at 10 K/ps", "note": "Over 8 of 8 sites, with a standard error of about 0.10. Hops were searched at 8 sites, which lets a form settle lower.", "r²SCAN": 0.61, "HSE06": 1.08, "DD-PBE0": 1.06, "HISS": 1.03, "HSE06, relaxed": 1.06}, {"member": "In:Ga:Zn = 1:3:6, cooled at 10 K/ps", "note": "Over 8 of 8 sites, with a standard error of about 0.14. Hops were searched at 8 sites, which lets a form settle lower.", "r²SCAN": 0.4, "HSE06": 0.84, "DD-PBE0": 0.81, "HISS": 0.75, "HSE06, relaxed": 0.82}], "agreement": {"margin": 0.2, "all methods": {"on_each_member's_sign": {"agree": 2, "disagree": 0}, "on_each_pair's_order": {"agree": 1, "disagree": 0}}, "HSE06 against r²SCAN": {"on_each_member's_sign": {"agree": 2, "disagree": 0}, "on_each_pair's_order": {"agree": 1, "disagree": 0}, "mean_difference": 0.455, "mean_absolute_difference_as_percent_of_the_mean_size": 90.1, "mean_absolute_difference_in_changes_between_members_as_percent_of_their_mean_size": 14.3}, "DD-PBE0 against r²SCAN": {"on_each_member's_sign": {"agree": 2, "disagree": 0}, "on_each_pair's_order": {"agree": 1, "disagree": 0}, "mean_difference": 0.43, "mean_absolute_difference_as_percent_of_the_mean_size": 85.1, "mean_absolute_difference_in_changes_between_members_as_percent_of_their_mean_size": 19.0}, "HISS against r²SCAN": {"on_each_member's_sign": {"agree": 2, "disagree": 0}, "on_each_pair's_order": {"agree": 1, "disagree": 0}, "mean_difference": 0.385, "mean_absolute_difference_as_percent_of_the_mean_size": 76.2, "mean_absolute_difference_in_changes_between_members_as_percent_of_their_mean_size": 33.3}, "HSE06, relaxed against r²SCAN": {"on_each_member's_sign": {"agree": 2, "disagree": 0}, "on_each_pair's_order": {"agree": 1, "disagree": 0}, "mean_difference": 0.435, "mean_absolute_difference_as_percent_of_the_mean_size": 86.1, "mean_absolute_difference_in_changes_between_members_as_percent_of_their_mean_size": 14.3}}}, {"quantity": "the mean over sites of the formation energy at charge −1, in eV", "methods_and_checks": ["Plane-wave PAW DFT in our DFT code, in periodic amorphous cells of about 72 metal atoms that a learned potential quenched and r²SCAN relaxed. r²SCAN found the structures, and the hybrids are single points there. DD-PBE0 has 1/ε∞ of exact exchange, and HISS is a double range-separated hybrid. Each site is an O that was chosen beside its cell's widest void. \"HSE06, relaxed\" is no single point, but has each structure converged again in HSE06. At each charge DFT relaxed starting structures about the site. Where a first round of those gave a form of the wanted sort, with an even number of electrons, a learned potential proposed more. The lowest form of that sort was taken, which needn't be the lowest in the cell. Where hops were searched, it then settled, step by step, into any lower minimum that it reaches with its charge kept, either over less than 0.2 eV or, if that minimum is no hop away, by a way no higher than its lowest hop. The film wasn't annealed about it. The two added O stay bonded: as a molecule at 0, a superoxide at −1 and a peroxide at −2. Unlike other even forms, the molecule was relaxed with spin, as a triplet, and has to keep at least 1.4 of its spin of 2 on its own atoms. Two separate added O may lie lower, and so may the charge −4, as two oxide ions. The first starts lay within about 3.5 Å of the chosen O, and were followed wherever they relaxed to. No dispersion correction was added, which would lower a molecule's energy in the film. Its turning and rattling are treated as harmonic vibrations, which is crude in a wide void. A formation energy has the Fermi level at the same method's conduction edge, counts O from ½O₂ at rest, and has Kumagai and Oba's correction for a charge's images. A level (q/q′) is the Fermi level at which those charges' lowest forms tie. Unless they say otherwise, levels are counted from the same method's conduction edge in the perfect cell, with its atoms at rest, so a positive one is in the band. The valence edge is that cell's highest filled level, and a level under it means that the holes would rather be in the band. Two charges' forms may lie at different places, and what is calculated from both then includes the energy of that move. A site that has no such form, as one that traps nothing, has no value. Two sites that lead to one form count once. The methods share their sites, so they can agree on a difference that is only the sites' scatter. At 30 sites of ten such defects in three compositions, r²SCAN's search was repeated with up to twice the starts and other random shakes. Of their 55 forms, 51 kept their energy within 0.05 eV. The other four differed by 0.3 to 0.5 eV (20 to 35% of r²SCAN's mean gap), two each way, so a search can miss a lower form. In cells four times as large, relaxed again in r²SCAN at the lower cutoff and with no new search, 55 formation energies moved by 0.13 eV, and 39 levels by 0.12 (root mean squares; both about 9% of that gap). Those of charged added O, of two holes and of two trapped electrons moved by up to 0.5. At the same structures, 16 r²SCAN levels differed in VASP by 0.04 eV, and 47 formation energies by 0.08 (root mean squares; 3 and 6% of that gap). From each method's conduction edge, 27 two-electron levels of added O, and of N, F or Cl in an O's place, lay on average 0.60 eV higher in r²SCAN than in the RPA with G₀W₀'s edge, and 0.42 higher in HSE06 (20 and 14% of G₀W₀'s gap). DD-PBE0's and HISS's differed from the RPA's by 2 and 4% of it (root mean squares). No energy or level of this defect in an amorphous film was compared with a measurement, so those and their trends with composition are unchecked. We found no sound measured energy of a peroxide of In, Ga or Zn. In crystals, the enthalpies of making Li₂O₂, SrO₂ and BaO₂ from their metals' oxides and O₂ were compared with measured ones, at 298 K and with r²SCAN's harmonic modes. HSE06's were too high by 0.29 eV for each added O (a root mean square; 49% of their size), which misses our bar of 0.2 eV, DD-PBE0's by 49%, HISS's by 41% and r²SCAN's by 27%. HSE06's changes between metals were off by 17% of the measured changes, within our bar of 50%. HSE06's gap of amorphous InGaZnO₄ is 21% under measured ones, and DD-PBE0's and HISS's are 8 to 9% over."], "members": [{"member": "In:Ga:Zn = 1:3:2, cooled at 10 K/ps", "note": "Over 8 of 8 sites, with a standard error of about 0.10. Hops were searched at 8 sites, which lets a form settle lower.", "r²SCAN": 0.03, "HSE06": 0.23, "DD-PBE0": -0.28, "HISS": -0.3, "HSE06, relaxed": 0.18}, {"member": "In:Ga:Zn = 1:3:6, cooled at 10 K/ps", "note": "Over 8 of 8 sites, with a standard error of about 0.10. Hops were searched at 8 sites, which lets a form settle lower.", "r²SCAN": -0.11, "HSE06": 0.08, "DD-PBE0": -0.39, "HISS": -0.42, "HSE06, relaxed": 0.04}], "agreement": {"margin": 0.15, "all methods": {"on_each_member's_sign": {"agree": 0, "disagree": 1, "too_close_to_tell": 1}, "on_each_pair's_order": {"agree": 0, "disagree": 0, "too_close_to_tell": 1}}, "HSE06 against r²SCAN": {"on_each_member's_sign": {"agree": 0, "disagree": 0, "too_close_to_tell": 2}, "on_each_pair's_order": {"agree": 0, "disagree": 0, "too_close_to_tell": 1}, "mean_difference": 0.195, "mean_absolute_difference_as_percent_of_the_mean_size": null, "mean_absolute_difference_in_changes_between_members_as_percent_of_their_mean_size": null}, "DD-PBE0 against r²SCAN": {"on_each_member's_sign": {"agree": 0, "disagree": 0, "too_close_to_tell": 2}, "on_each_pair's_order": {"agree": 0, "disagree": 0, "too_close_to_tell": 1}, "mean_difference": -0.295, "mean_absolute_difference_as_percent_of_the_mean_size": null, "mean_absolute_difference_in_changes_between_members_as_percent_of_their_mean_size": null}, "HISS against r²SCAN": {"on_each_member's_sign": {"agree": 0, "disagree": 0, "too_close_to_tell": 2}, "on_each_pair's_order": {"agree": 0, "disagree": 0, "too_close_to_tell": 1}, "mean_difference": -0.32, "mean_absolute_difference_as_percent_of_the_mean_size": null, "mean_absolute_difference_in_changes_between_members_as_percent_of_their_mean_size": null}, "HSE06, relaxed against r²SCAN": {"on_each_member's_sign": {"agree": 0, "disagree": 0, "too_close_to_tell": 2}, "on_each_pair's_order": {"agree": 0, "disagree": 0, "too_close_to_tell": 1}, "mean_difference": 0.15, "mean_absolute_difference_as_percent_of_the_mean_size": null, "mean_absolute_difference_in_changes_between_members_as_percent_of_their_mean_size": null}}}, {"quantity": "the mean over sites of the formation energy at charge −2, in eV", "methods_and_checks": ["Plane-wave PAW DFT in our DFT code, in periodic amorphous cells of about 72 metal atoms that a learned potential quenched and r²SCAN relaxed. r²SCAN found the structures, and the hybrids are single points there. DD-PBE0 has 1/ε∞ of exact exchange, and HISS is a double range-separated hybrid. Each site is an O that was chosen beside its cell's widest void. \"HSE06, relaxed\" is no single point, but has each structure converged again in HSE06. At each charge DFT relaxed starting structures about the site. Where a first round of those gave a form of the wanted sort, with an even number of electrons, a learned potential proposed more. The lowest form of that sort was taken, which needn't be the lowest in the cell. Where hops were searched, it then settled, step by step, into any lower minimum that it reaches with its charge kept, either over less than 0.2 eV or, if that minimum is no hop away, by a way no higher than its lowest hop. The film wasn't annealed about it. The two added O stay bonded: as a molecule at 0, a superoxide at −1 and a peroxide at −2. Unlike other even forms, the molecule was relaxed with spin, as a triplet, and has to keep at least 1.4 of its spin of 2 on its own atoms. Two separate added O may lie lower, and so may the charge −4, as two oxide ions. The first starts lay within about 3.5 Å of the chosen O, and were followed wherever they relaxed to. No dispersion correction was added, which would lower a molecule's energy in the film. Its turning and rattling are treated as harmonic vibrations, which is crude in a wide void. A formation energy has the Fermi level at the same method's conduction edge, counts O from ½O₂ at rest, and has Kumagai and Oba's correction for a charge's images. A level (q/q′) is the Fermi level at which those charges' lowest forms tie. Unless they say otherwise, levels are counted from the same method's conduction edge in the perfect cell, with its atoms at rest, so a positive one is in the band. The valence edge is that cell's highest filled level, and a level under it means that the holes would rather be in the band. Two charges' forms may lie at different places, and what is calculated from both then includes the energy of that move. A site that has no such form, as one that traps nothing, has no value. Two sites that lead to one form count once. The methods share their sites, so they can agree on a difference that is only the sites' scatter. At 30 sites of ten such defects in three compositions, r²SCAN's search was repeated with up to twice the starts and other random shakes. Of their 55 forms, 51 kept their energy within 0.05 eV. The other four differed by 0.3 to 0.5 eV (20 to 35% of r²SCAN's mean gap), two each way, so a search can miss a lower form. In cells four times as large, relaxed again in r²SCAN at the lower cutoff and with no new search, 55 formation energies moved by 0.13 eV, and 39 levels by 0.12 (root mean squares; both about 9% of that gap). Those of charged added O, of two holes and of two trapped electrons moved by up to 0.5. At the same structures, 16 r²SCAN levels differed in VASP by 0.04 eV, and 47 formation energies by 0.08 (root mean squares; 3 and 6% of that gap). From each method's conduction edge, 27 two-electron levels of added O, and of N, F or Cl in an O's place, lay on average 0.60 eV higher in r²SCAN than in the RPA with G₀W₀'s edge, and 0.42 higher in HSE06 (20 and 14% of G₀W₀'s gap). DD-PBE0's and HISS's differed from the RPA's by 2 and 4% of it (root mean squares). No energy or level of this defect in an amorphous film was compared with a measurement, so those and their trends with composition are unchecked. We found no sound measured energy of a peroxide of In, Ga or Zn. In crystals, the enthalpies of making Li₂O₂, SrO₂ and BaO₂ from their metals' oxides and O₂ were compared with measured ones, at 298 K and with r²SCAN's harmonic modes. HSE06's were too high by 0.29 eV for each added O (a root mean square; 49% of their size), which misses our bar of 0.2 eV, DD-PBE0's by 49%, HISS's by 41% and r²SCAN's by 27%. HSE06's changes between metals were off by 17% of the measured changes, within our bar of 50%. HSE06's gap of amorphous InGaZnO₄ is 21% under measured ones, and DD-PBE0's and HISS's are 8 to 9% over."], "members": [{"member": "In:Ga:Zn = 1:3:2, cooled at 10 K/ps", "note": "Over 8 of 8 sites, with a standard error of about 0.13. Hops were searched at 8 sites, which lets a form settle lower.", "r²SCAN": -0.38, "HSE06": -0.36, "DD-PBE0": -1.34, "HISS": -1.28, "HSE06, relaxed": -0.43}, {"member": "In:Ga:Zn = 1:3:6, cooled at 10 K/ps", "note": "Over 8 of 8 sites, with a standard error of about 0.16. Hops were searched at 8 sites, which lets a form settle lower.", "r²SCAN": -0.6, "HSE06": -0.63, "DD-PBE0": -1.55, "HISS": -1.56, "HSE06, relaxed": -0.68}], "agreement": {"margin": 0.22, "all methods": {"on_each_member's_sign": {"agree": 2, "disagree": 0}, "on_each_pair's_order": {"agree": 0, "disagree": 0, "too_close_to_tell": 1}}, "HSE06 against r²SCAN": {"on_each_member's_sign": {"agree": 2, "disagree": 0}, "on_each_pair's_order": {"agree": 0, "disagree": 0, "too_close_to_tell": 1}, "mean_difference": -0.005, "mean_absolute_difference_as_percent_of_the_mean_size": 5.1, "mean_absolute_difference_in_changes_between_members_as_percent_of_their_mean_size": null}, "DD-PBE0 against r²SCAN": {"on_each_member's_sign": {"agree": 2, "disagree": 0}, "on_each_pair's_order": {"agree": 0, "disagree": 0, "too_close_to_tell": 1}, "mean_difference": -0.955, "mean_absolute_difference_as_percent_of_the_mean_size": 194.9, "mean_absolute_difference_in_changes_between_members_as_percent_of_their_mean_size": null}, "HISS against r²SCAN": {"on_each_member's_sign": {"agree": 2, "disagree": 0}, "on_each_pair's_order": {"agree": 0, "disagree": 0, "too_close_to_tell": 1}, "mean_difference": -0.93, "mean_absolute_difference_as_percent_of_the_mean_size": 189.8, "mean_absolute_difference_in_changes_between_members_as_percent_of_their_mean_size": null}, "HSE06, relaxed against r²SCAN": {"on_each_member's_sign": {"agree": 2, "disagree": 0}, "on_each_pair's_order": {"agree": 0, "disagree": 0, "too_close_to_tell": 1}, "mean_difference": -0.065, "mean_absolute_difference_as_percent_of_the_mean_size": 13.3, "mean_absolute_difference_in_changes_between_members_as_percent_of_their_mean_size": null}}}]}